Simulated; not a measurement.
{"formula": "MgMoO4", "space_group": "P2/c", "property": "point defect", "of": {"defect": "Mg on Mo's site"}, "method": {"name": "r²SCAN supercell at one k-point, searched from several starting structures in PBEsol, corrected for its size, and set against HSE06's band edges", "program": "VASP 6.6.1, with our DFT code for the band edges and the permittivity, and pydefect 0.10.1 for the correction", "known_error": "This sort of defect wasn't checked systematically, but donors' levels deeper than 0.1 eV were 0.4 eV from measured ones on average, and anion vacancies' 0.6 eV; formation energies were 0.5 eV off for Schottky and Frenkel pairs, nearly all in halides, and a like calculation of neutral oxygen vacancies was 0.8 eV off."}, "notes": ["Charges from +4 to −4 were calculated, in a supercell of 96 atoms whose images lie 11.0 Å apart. There, at one mean-value k-point, away from Γ, VASP relaxed 39 defect structures with PBEsol, and then, with r²SCAN, the best at each charge that the defect held. A relaxation stops, often at its first step in the second functional, once it is predicted to gain under 4 meV more in the first or 8 meV in the second, and that gain is counted. One that runs out of steps may have up to 50 meV left. The size correction (after Kumagai and Oba) uses a static permittivity of 11.3 to 19.8 by axis.", "Each charge's spin was chosen at a k-point that splits degenerate levels, and in PBEsol unless another came close there, so a higher one may be the true one. This Mg has no valence electron left to give once the defect's charge is −4, so at +4 the further holes are on the host's atoms. Only the nearest neighbours are listed, so longer bonds may be left out.", "The remaining notes are on the crystal's structure and ground state.", "The gap in r²SCAN is typically 20 to 30% too narrow, by our tests."], "caution": "Some of these results are doubtful; see the notes after them.", "values": {"stable_charges": null, "transition_levels": null, "formation_energy_with_fermi_level_at_valence_band_top_eV": null, "formation_energy_with_fermi_level_in_mid_gap_eV": null}, "structure": {"cell": {"a": 4.691, "b": 5.701, "c": 4.884, "beta": 89.98}, "sites": [["Mg", "2e", 0, 0.177, 0.25], ["Mo", "2f", 0.5, 0.6895, 0.25], ["O", "4g", 0.2438, 0.1217, 0.5975], ["O", "4g", 0.2836, 0.3931, 0.0591]], "relaxed_in": "r²SCAN", "starting_structure": "a calculated one from the Materials Cloud three-dimensional crystals database, as copied in the data set Massive Atomic Diversity"}, "ground_state": {"method": "r²SCAN", "program": "our DFT code", "energy_above_hull_meV_per_atom": 6, "magnetic_order": "none"}, "notes_on_the_results": {"notes": ["The band edges are HSE06's, by our DFT code, 3.9 eV apart. Aligned by the mean electrostatic potential, HSE06's valence-band top lies 0.74 eV below r²SCAN's, and its conduction-band bottom 0.29 eV above r²SCAN's, whose gap is 2.91 eV with the supercell's settings. Unless it is said below, a deep level stays put while those edges move, so its depth changes by that edge's shift.", "The defect's levels aren't settled, since at a charge of −3 a run didn't finish or didn't settle.", "The study goes on without counting those runs of the defect, so none of the numbers below is settled. As the Fermi level rises through the gap, the defect's charge goes from +4 to +1, then 0, then −2, then −3, then −4. (+4/+1) isn't settled: at a charge of +3, its electron might trap itself in so polar a crystal, and no distortion that would trap it was calculated. Whatever that state's energy, the charges +4 and +2 cross 1.19 eV above the valence-band top and 2.76 eV below the conduction-band bottom. The charge of +1 may not be stable at all, since the state at a charge of +3 may lie lower. (+1/0) lies 1.56 eV above the valence-band top and 2.39 eV below the conduction-band bottom. (0/−2) lies 1.82 eV above the valence-band top and 2.13 eV below the conduction-band bottom. It takes more than one electron at once (negative U), and there the charge −1 lies 0.13 eV higher. (−2/−3) isn't settled: it comes out 3.11 eV above the valence-band top and 0.84 eV below the conduction-band bottom, but would move towards the trapped hole's level by as much as that one is too deep. The crossing (−2/−4) doesn't depend on that, and lies 3.22 eV above the valence-band top. (−3/−4) lies 3.33 eV above the valence-band top and 0.61 eV below the conduction-band bottom: its hole traps itself on a single O (one with 3 Mg neighbours). That comes from the closed shell's own orbital, counted from the band edge, which avoids the self-interaction that spreads such a carrier. This level moves with that edge, so HSE06's shift is no part of its depth.", "At a charge of −4, it has 6 O at 1.92 to 2.32 Å, where Mo had 6 O at 1.78 to 2.18 Å. At a charge of −2, with two unpaired electrons and 84% of the atoms' spin on two O, it has 6 O at 2.01 to 2.13 Å, where Mo had 6 O at 1.78 to 2.18 Å. At a charge of 0, with four unpaired electrons and 82% of the atoms' spin on four O, it has 6 O at 2.02 to 2.11 Å, where Mo had 6 O at 1.78 to 2.18 Å. At a charge of +1, with one unpaired electron and 84% of the atoms' spin on one O, it has 6 O at 1.94 to 2.15 Å, where Mo had 6 O at 1.78 to 2.18 Å, and lies 0.3 Å off the site, and 3 O atoms have moved 0.6 to 0.8 Å off their sites, and two O have formed a bond of 1.50 Å. At a charge of +4, it has 6 O at 2.04 to 2.16 Å, where Mo had 6 O at 1.78 to 2.18 Å, and 7 O atoms have moved 0.6 to 0.7 Å off their sites, and two O have formed a bond of 1.49 Å. At a charge of −3 the defect has the trapped hole. 80% of its orbital is on one O. The O's 3 bonds to Mg, of 1.88 to 1.92 Å, lengthen by 0.08 Å.", "Formation energy, not settled: 6.05 eV with the Fermi level in mid-gap (1.27 eV at the valence-band top and 0.65 eV at the conduction-band bottom), under the conditions of growth that favour the defect most, with chemical potentials, counted from the elements at 0 K, of −4.85 eV for Mg and −5.67 eV for Mo, in equilibrium with O₂ gas at 1000 K and 1 bar and solid MgO from the Materials Project. Under the conditions that favour it least, it costs 3.08 eV more.", "At a charge of −1 the defect can capture an electron from the conduction-band bottom, which frees 2.26 eV. Its luminescence isn't settled, since with the atoms held the charge of −2 didn't stay on the defect, so these numbers are only for information. The atoms then move, by 6.1 amu^½ Å in mass-weighted distance, and give 2.55 eV to phonons, which is more than that, so it gives off no light. By the forces that set off that motion, the phonons' mean energy is 13 meV, and so the Huang–Rhys factor is 190. The two states' parabolas cross 0.01 eV up, which is the classical barrier to capture without light. Any error in HSE06's gap passes into these energies. This capture is at the level (−1/−2), 1.69 eV above the valence-band top and 2.26 eV below the conduction-band bottom. That isn't among the levels above, since the state at a charge of −1 misses being stable by 0.13 eV where it comes nearest. In that state, with one unpaired electron and 94% of the atoms' spin on two O, it has 6 O at 1.94 to 2.01 Å, where Mo had 4 O at 1.78 to 1.88 Å, and lies 0.6 Å off the site, and 2 O atoms have moved 0.8 Å off their sites, and two O have formed a bond of 1.36 Å.", "The spin isn't settled, since with two unpaired electrons the charge of 0 lies only about 0.01 eV higher than with four.", "These further numbers aren't settled. A state at a charge of +3 isn't counted, since this method can't put a further, loosely held hole on the same footing as the trapped first one. If it is counted, then by r²SCAN's own states, at +4, +3, +2, +1, 0, −1, −2 and −4, without the trapped one, (+4/+1) lies 1.18 eV above the valence-band top, and the metastable (+4/+3) lies 1.26 eV above the valence-band top.", "The remaining notes are on the crystal's structure and ground state.", "The crystal lies 6 meV per atom above another structure of this formula, a measured one (COD 2300504) in space group C2/m."]}, "run_times": {"this_property": ["Our DFT code, r²SCAN single point (12 atoms, 72 k-points): 7 s on 4 vCPUs (AMD EPYC).", "Our DFT code, HSE06 single point with band energies (12 atoms, 72 k-points, bands at 5 k-points): 58 s on 16 vCPUs (AMD EPYC).", "Our DFT code, r²SCAN single point with band energies (12 atoms, 160 k-points, bands at 4 k-points): 10 s on 4 vCPUs (AMD EPYC).", "Our DFT code, r²SCAN DFPT Γ-point phonons, permittivity and Born charges with their ground state (12 atoms, 108 k-points, further k-points of its own for the field's response): 21 s on 16 vCPUs (Intel Xeon).", "pydefect, finite-size charge corrections, 53 runs: 2 to 5 s each on 4 vCPUs, summing to 2.5 min.", "Its runs, timed or not, include those on the perfect crystal, and any on an element, but not those behind its hull of competing phases."]}}